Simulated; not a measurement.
{"formula": "MgRuSn", "space_group": "Fdd2", "property": "Mössbauer parameters", "of": {"nucleus": "119Sn"}, "method": {"name": "r²SCAN", "program": "dft", "known_error": "In our tests its isomer shifts missed 27 measured ones by 0.12 mm/s on average, and its splittings were typically a quarter off, and too large for tin(II)."}, "notes": ["The parameters are for atoms at rest. Velocities are for the γ ray of 23.87 keV. The splitting has the sign of eQVzz, for the excited level's tabulated quadrupole moment Q of −132 mb (Stone, IAEA, INDC(NDS)-0833, 2021).", "The isomer shift is against CaSnO₃ or SnO₂, from the density at the nucleus by a straight line that is fitted to the measured shifts of 27 sites. How well it ranks similar crystals hasn't been tested.", "Spin–orbit coupling is left out, which can move the gradients at and beside Sn. In our tests it moved some heavy elements' by next to nothing, and Bi's in Bi₂Se₃ by over half."], "caution": "The crystal's structure or ground state is in some doubt; see the notes after the results.", "structure": {"cell": {"a": 5.022, "b": 9.463, "c": 8.58}, "sites": [["Mg", "8a", 0, 0, 0], ["Ru", "8a", 0, 0, 0.3232], ["Sn", "8a", 0, 0, 0.655]], "relaxed_in": "r²SCAN", "starting_structure": "a calculated one from the Alexandria database"}, "values": {"sites": {"Sn": {"isomer_shift_mm_per_s": 1.66, "quadrupole_splitting_mm_per_s": 0.7, "Vzz_1e21_V_per_m2": -8.33, "asymmetry": 0.31, "Vzz_axis": "at 36° to its shortest bond (to Ru)"}}}, "ground_state": {"method": "r²SCAN", "program": "dft", "energy_above_hull_meV_per_atom": 41, "magnetic_order": "none"}, "notes_on_the_results": {"notes": ["By Löwdin's projections, Sn's valence shell holds 1.46 s and 3.13 p electrons, of which the p orbital along the axis of Vzz holds 1.09 electrons, and the two across it 1.02 each on average. These counts move charge from anions to cations, so they compare only between sites with like neighbours, and to about 0.03 electron. In our tests an imbalance of under 0.2 electron followed the gradient poorly. In a few test crystals an s electron was worth about +3.6 mm/s of shift, and a p electron −0.4.", "The remaining notes are on the crystal's structure and ground state.", "The crystal lies 41 meV per atom above another structure of this formula, one from OQMD in space group P4/nmm.", "The ground state's bands, in r²SCAN, touch or overlap only slightly, and that functional can close a real gap."]}, "run_times": {"this_property": ["r²SCAN single point with electric field gradients, 2 runs (6 atoms): 14 s (2,000 k-points) and 43 s (4,000 k-points) on 16 vCPUs.", "r²SCAN single point (6 atoms, 864 k-points): 47 s on 4 vCPUs (Intel Xeon).", "Together these used 18 vCPU-minutes."]}}